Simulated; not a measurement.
{"formula": "La2AuZn4Si3", "space_group": "P-4m2", "property": "orbital make-up of the electronic states", "method": {"name": "r²SCAN, with Löwdin's projections of the states", "program": "our DFT code", "known_error": "In our tests on 61 crystals, our DFT code and VASP agreed within 0.05 eV on a centre and 1 point on a share nine times in ten, but another choice of orbitals often changes a share by 10 to 60% of itself, and typically moves a centre by 0.1 eV, or by 0.3 for an early metal's d and 0.7 for a metal's p."}, "notes": ["Our DFT code projects the states on free atoms' orbitals, made orthogonal by Löwdin's method, and our own script averages over energy, so counts and shares are approximate.", "A shell's centre is the mean energy of the middle 80% of its filled states, over all its element's atoms, and its marks are the means around their 10% and 90% points. Its count includes its share of the bonds, so a formally empty shell has one too.", "In our tests against measurement (in arXiv:1505.05245 and arXiv:2007.11150), r²SCAN put the d states of Zn and Cd 1.6 to 3.2 eV too high.", "Energies are from the Fermi level, and states are counted down to −12 eV, or −17 for La 5d, Zn 3d and Si 3p. A shell may have gaps between its marks, so its centre is a mean and needn't be a level. Weight in a distant band can pull a mark far out, and the centre too.", "Densities of states are of both spins, and are converged to about 5%, except beside narrow peaks and in dips. Those at the Fermi level are averaged over about 0.1 eV, so beside a steep edge they take in its tail.", "The rest of the states lies in shells that aren't named, such as most elements' outer s, or in no orbital, as between the atoms. Most metals' empty p shells aren't projected on, so their neighbours' counts and shares take in part of that weight.", "The d shell of La is wide enough to take in part of the neighbours' states, so its weight in the filled states and at the Fermi level can be too high.", "The f shell of La is empty in the free atom, so its count is mixed in from other states, and its weight in the filled states and at the Fermi level depends much on the projection.", "These states are calculated without spin–orbit coupling, which would split Au 5d."], "values": {"filled_shells": {"La 5d": {"electrons_per_atom": 2.5, "centre_eV": -2.89, "lower_mark_eV": -8.0, "upper_mark_eV": -0.5}, "La 4f": {"electrons_per_atom": 0.2, "centre_eV": -2.03, "lower_mark_eV": -5.9, "upper_mark_eV": -0.3}, "Au 5d": {"electrons_per_atom": 9.6, "centre_eV": -5.08, "lower_mark_eV": -6.9, "upper_mark_eV": -3.6}, "Zn 3d": {"electrons_per_atom": 9.9, "centre_eV": -7.95, "lower_mark_eV": -8.3, "upper_mark_eV": -7.4}, "Si 3p": {"electrons_per_atom": 3.5, "centre_eV": -3.25, "lower_mark_eV": -6.9, "upper_mark_eV": -1.1}}, "states_at_the_fermi_level_per_eV_per_atom": 0.22, "mean_states_per_eV_per_atom_in_ranges_from_the_fermi_level": {"−1.5 to 0 eV": 0.32, "−0.3 to 0 eV": 0.22, "0 to 0.3 eV": 0.27, "0 to 1.5 eV": 0.45}, "shares_at_the_fermi_level_percent": {"La 5d": 42, "Si 3p": 21, "La 4f": 6, "Au 5d": 3, "Zn 3d": 1, "the rest": 27}, "states_at_the_fermi_level_per_eV_per_atom_of_its_element": {"La 5d": 0.47, "La 4f": 0.066, "Au 5d": 0.066, "Zn 3d": 0.008, "Si 3p": 0.15}}, "structure": {"cell": {"a": 4.265, "c": 10.434}, "sites": [["La", "2g", 0, 0.5, 0.2525], ["Au", "1a", 0, 0, 0], ["Zn", "1c", 0.5, 0.5, 0.5], ["Zn", "1d", 0, 0, 0.5], ["Zn", "2g", 0, 0.5, 0.8654], ["Si", "1b", 0.5, 0.5, 0], ["Si", "2g", 0, 0.5, 0.6331]], "relaxed_in": "r²SCAN", "starting_structure": "a calculated one from the Alexandria database"}, "ground_state": {"method": "r²SCAN", "program": "our DFT code", "energy_above_hull_meV_per_atom": 49, "magnetic_order": "none"}, "notes_on_the_results": {"notes": ["Within 1.5 eV of the Fermi level the density of states, per eV and atom and averaged over about 0.1 eV, is highest (0.85) at the upper end of that range. Within 1.5 eV of the Fermi level it is lowest (0.14) at +0.55 eV."]}, "run_times": {"this_property": ["Our DFT code, r²SCAN single point with density of states (10 atoms, 256 k-points, 1,792-point k-mesh for the density of states): 71 s on 16 vCPUs (Intel Xeon)."]}}